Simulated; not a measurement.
{"formula": "MgRh2Bi4", "space_group": "R-3m", "property": "relaxed structure and formation energy", "method": {"name": "r²SCAN+rVV10", "program": "dft"}, "notes": ["A learned potential took the relaxation's first steps, and DFT finished it. No distortion of lower symmetry was looked for, except any that an order of spins or orbitals brings, so the crystal may be unstable against one.", "The values with spin–orbit coupling rest on a further run, with no atom moved. All the others leave it out. In our tests on four compounds of Pb, formation energies lay 0.12 eV per atom below measured enthalpies on average without the coupling, and 0.03 below with it.", "The hull is built from a list of measured and predicted phases of these elements, in the same method. Most of those were relaxed by a learned potential and then loosely by DFT, which in a few left the potential's cell as it was.", "In our tests the cohesive energies of 22 transition metals missed by 0.4 eV per atom on average, and a compound carries its elements' errors in proportion.", "Without spin–orbit coupling, which lowers free atoms of Tl, Pb, Bi and Po, the cohesive energy is too high.", "The states at the Fermi level are averaged over about 0.1 eV.", "A label such as Bi1 counts that element's sites, in the structure's order.", "The formation energy is relative to hcp Mg, fcc Rh and rhombohedral Bi.", "Our list of phases has no other structure of this formula, so none was compared."], "structure": {"cell": {"a": 4.509, "c": 28.694}, "sites": [["Mg", "3a", 0, 0, 0], ["Rh", "6c", 0, 0, 0.0948], ["Bi", "6c", 0, 0, 0.2028], ["Bi", "6c", 0, 0, 0.3883]], "relaxed_in": "r²SCAN+rVV10", "before_relaxation": {"source": "a calculated one from the Alexandria database", "space_group": "R-3m", "cell": {"a": 4.599, "c": 28.687}, "sites": [["Mg", "3a", 0, 0, 0], ["Rh", "6c", 0, 0, 0.095], ["Bi", "6c", 0, 0, 0.2028], ["Bi", "6c", 0, 0, 0.389]]}}, "values": {"formation_energy_eV_per_atom": -0.213, "energy_above_hull_meV_per_atom": 54, "cohesive_energy_eV_per_atom": 3.59, "band_gap_eV": 0.0, "states_at_fermi_level_per_eV_per_atom": 0.45, "unenhanced_sommerfeld_coefficient_mJ_per_K2_per_mol_of_atoms": 1.05, "density_g_per_cm3": 10.51, "volume_Å3_per_atom": 24.06, "magnetic_order": "none", "formation_energy_with_spin_orbit_eV_per_atom": -0.168, "band_gap_with_spin_orbit_eV": 0.0, "states_at_fermi_level_with_spin_orbit_per_eV_per_atom": 0.53, "dimensions_of_bonding": 3, "is_polar": false, "nearest_neighbours_Å": {"Mg–Rh": 2.72, "Rh–Bi": 2.8}, "neighbours": {"Mg": "2 Rh at 2.72 Å (180° apart) and 6 Bi at 3.04 Å", "Rh": "1 Mg at 2.72 Å and 7 Bi (3 at 2.80, 3 at 2.84 and 1 at 3.10 Å)", "Bi1": "4 Rh (3 at 2.80 and 1 at 3.10 Å) and 6 Bi (3 at 3.33 and 3 at 3.39 Å)", "Bi2": "3 Rh at 2.84 Å, 3 Mg at 3.04 Å and 3 Bi at 3.39 Å"}, "lowest_mixture_of_other_formulas": [{"formula": "RhBi2", "space_group": "P2_1/c", "share_of_atoms": 0.73, "formation_energy_eV_per_atom": -0.232, "structure_is_from": "the Materials Project"}, {"formula": "Mg3Bi2", "space_group": "P-3m1", "share_of_atoms": 0.185, "formation_energy_eV_per_atom": -0.31, "structure_is_from": "the Materials Project"}, {"formula": "Mg3Rh4Bi", "space_group": "Im-3m", "share_of_atoms": 0.085, "formation_energy_eV_per_atom": -0.475, "structure_is_from": "our own calculations"}], "energy_above_that_mixture_meV_per_atom": 54}, "notes_on_the_results": {"notes": ["No lower state came from starting with parallel or opposed spins."], "on_the_method": {"known_error": "On compounds with a large volume per atom in our tests, it missed measured formation enthalpies by 0.06 eV per atom and volumes by 1.7% on average. Its competing phases and elements may have used any of our builds. Put on one zero, their energies agreed within 0.13 meV per atom in nine of ten, but about one magnetic run in fifty ended in another state."}}, "run_times": {"relaxation_and_ground_state": ["The learned potential PET-MAD, first guess at the structure, which DFT may not use (7 atoms): 11 s on 4 vCPUs (Intel Xeon).", "r²SCAN+rVV10 single point, 7 runs (7 atoms): from 7 s (256 k-points, light settings) to 24 s (242 k-points, spin-polarised, light settings) on 4 vCPUs (AMD EPYC), summing to 87 s.", "r²SCAN+rVV10 single point, 4 runs (14 atoms, spin-polarised, light settings): from 6 s (121 k-points) to 16 s (128 k-points) on 16 vCPUs (AMD EPYC), summing to 38 s.", "r²SCAN+rVV10 relaxation, 2 runs (7 atoms): 9 s (256 k-points, 5 steps) and 11 s (578 k-points, 6 steps) on 16 vCPUs (AMD EPYC).", "r²SCAN+rVV10 single point with band energies (7 atoms, 338 k-points, bands at 156 k-points): 9 s on 16 vCPUs (AMD EPYC).", "r²SCAN+rVV10 single point with density of states (7 atoms, 121 k-points, 968-point k-mesh for the density of states): 15 s on 4 vCPUs (AMD EPYC).", "r²SCAN+rVV10+SOC single point with density of states (7 atoms, 121 k-points, 968-point k-mesh for the density of states): 18 s on 16 vCPUs (AMD EPYC).", "Together these used 30 vCPU-minutes."]}}